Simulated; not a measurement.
{"film": "amorphous In–Ga–Zn oxide (In:Ga:Zn = 2:1:2)", "defect": "one added H", "method": "Plane-wave PAW DFT in VASP 6.6.1, with the potentials In_d, Ga_d_GW, Zn, O and H, at 450 eV, in a periodic amorphous cell of about 72 metal atoms, made self-consistent at the one k-point (¼, ¼, ¼). Each run begins with a rough one in PBEsol, which in a charged cell gives a BRMIX warning, as it starts from neutral atoms. Every run is a single point at a structure that r²SCAN relaxed in our DFT code, in a cell that a learned potential had quenched. A defect's structure is a minimum from a search about one site. It needn't be the lowest there, nor its charge the stable one. The cell has one defect for about 100 O, and a uniform background cancels any charge. Its O are matched to the perfect film's by the least movement, which also names any vacant site, and a distance from the defect is from the nearest of that site and its H. r²SCAN and LAK are meta-GGAs, and HSE06 is a screened hybrid. A shift is a core electron's binding energy, as XPS sees it, less its element's mean in the perfect cell. An initial-state shift has no hole, and is that of the depth of r²SCAN's 1s level, for the metals too. A shift with the hole comes from the cost in total energy of taking an electron from one atom's O 1s, In 3d, Ga 2p or Zn 2p shell and out of the cell, while the valence electrons relax, without spin, and the atoms and the other core electrons are held. That cost less the 1s level's depth is set against its mean over eight O, or two atoms of that metal, drawn at random from the perfect cell, and the difference is added to the initial-state shift. A defect's cell is aligned with the perfect one on the levels of the half of the atoms that lie furthest from the defect. The atoms described are any hydroxyl's O, the nearest metal to any H on metal and, where electrons are trapped, the nearby metal or pair of metals whose spheres gain most s electrons in r²SCAN. Beside an H, those must also match the metals that hold the electrons in our DFT code. If that leaves no O or no metal, the most changed one is added, which is that within 4 Å whose 1s level the defect moves most, up or down. In, Ga and Zn count as bonded to O within 2.65, 2.35 and 2.5 Å, and to H within 2.45, 2.2 and 2.25, and H to O within 1.3.", "film's_making": "The film is modelled by 7 cubic, periodic and stoichiometric cells of 161 atoms, with no surface and no hydrogen of their own. A learned potential cooled each from a melt, at 10 K/ps from 1,900 to 700 K, at no pressure. 1 more of this film's cells was dropped for beginning to crystallise. r²SCAN relaxed the cells to zero pressure, though a cube keeps a shear stress of about 1 GPa, and aged them: it put a vacancy (neutral, and +2) or a proton at each O, or a hydride beside each metal atom, relaxed, undid that and relaxed again, and kept any form that was over 0.04 eV lower with no O–O or metal–metal bond. A wider search can still find lower ones. A sputtered or ALD film isn't made so, and its structure may differ.", "known_errors": "An initial-state shift can have the wrong sign beside a defect: in our first 450 or so defects, r²SCAN's hole added 0.4 to 1.0 eV at a hydroxyl, and took 0.3 to 1.0 eV from a metal with trapped electrons, 0.2 ± 0.1 from a hydride's metal and 0.1 ± 0.2 from an O beside a vacancy. Beside a charged defect that was alone, with no free carriers, the shifts would be roughly 0.2 eV higher for each positive charge and lower for each negative one, which can be 100% of them, and that isn't added. The few drawn atoms leave the zero of the shifts with a hole unsure by about 0.04 eV, or 8% of a shift of 0.5 eV. In five defects' cells, a cutoff of 600 eV or four k-points moved r²SCAN's shifts by at most 0.01 eV, or 2% of their mean size. Between gases, such shifts were within about 5% of those of PySCF with all electrons, though each metal had only two or three gases. No larger cell was tried, and no second code has repeated a film.", "lab_check": "Against hydroxyls' measured O 1s shifts in eight crystalline hydroxides and oxyhydroxides, r²SCAN's were 14% (0.16 eV) off on average, mostly too small, which passes our bar of 25%. LAK's and HSE06's were 12% off. In amorphous InGaZnO₄, ZnGa₂O₄ and ZnAl₂O₄, seven separations of O 1s from a metal's line, less the same in that metal's own oxide, were 92% (0.23 eV) off in r²SCAN, which misses that bar, though the sources themselves scatter by 0.1 to 0.3 eV. The shifts of metal–metal bonds in GaSe and InSe had the right sign and were 33% too small, but are too few for a test. No shift at a vacancy or a hydride was checked.", "series": "XPS shifts: added H atoms in amorphous In–Ga–Zn oxide (In:Ga:Zn = 2:1:2)", "cell": {"name": "cell 5, site 159, from a later search", "atoms_with_no_defect": "In28 Ga14 Zn28 O91", "side_Å": 12.76, "film's_density_g/cm³": 6.03}, "charge": "+1", "hydrogen_is": "a hydroxyl", "atoms_within_4_Å_of_the_defect_or_described_below,_by_their_numbers_in_this_cell,_xyz_in_Å": "H 161: 0.00 0.00 0.00; O 158: 0.50 -0.63 -0.54; O 150: -2.00 -0.01 0.61; Zn 64: -0.02 -2.53 -0.07; Zn 49: -0.94 -0.98 -2.17; O 116: 2.09 1.56 0.37; In 8: 2.74 -0.35 -0.27; In 21: -1.32 -0.58 2.44; O 110: -0.33 -2.39 1.97; O 83: 0.12 0.90 3.07; In 27: -2.48 2.02 0.35; O 136: -0.48 3.10 0.74; Ga 41: 1.17 3.08 -0.09; O 96: -0.27 0.42 -3.30; In 26: 2.07 1.17 2.45; O 92: 2.93 -0.62 1.75; O 159: 0.01 -2.73 -2.19; O 99: -2.88 -0.68 -1.88; Zn 57: -0.75 2.22 -2.65; O 120: -1.90 -3.16 -0.08; In 3: -3.40 -1.52 0.02; O 144: 2.86 -1.04 -2.21; O 95: 1.73 -3.37 -0.12; O 121: -2.42 2.38 -1.70; O 82: 0.74 3.34 -1.93", "about_this_form": ["A wider search in r²SCAN has since found a lower form at this site and charge.", "The film doesn't go back once this defect is undone, so its changes include a lasting rearrangement."], "atoms": [{"line": "O 1s of atom 158", "is": "a hydroxyl's O", "neighbours_(and_how_many_O_each_metal_has)": "Zn at 2.03 Å (5 O), Zn at 2.20 Å (4 O), In at 2.28 Å (5 O); H at 0.968 Å", "from_the_defect_Å": 0.97, "in_the_perfect_film": "Zn at 1.95 Å (4 O), Zn at 2.00 Å (4 O), Zn at 2.03 Å (5 O), In at 2.10 Å (5 O)", "moved_from_there_Å": 2.47, "initial-state_shift_in_r²SCAN_eV": 0.55, "of_which_the_change_from_the_perfect_film_eV": 0.73, "shift_with_the_hole_eV": {"r²SCAN": 1.29, "LAK": 1.43, "HSE06": 1.31}}, {"line": "In 3d of atom 8", "is": "the most changed metal within 4 Å", "neighbours": "O at 2.04, 2.07, 2.12, 2.28 and 2.45 Å; nearest metal In at 3.19 Å", "from_the_defect_Å": 2.77, "in_the_perfect_film": "O at 2.07, 2.10, 2.12, 2.13 and 2.23 Å; nearest metal Zn at 3.09 Å", "moved_from_there_Å": 0.4, "initial-state_shift_in_r²SCAN_eV": 0.69, "of_which_the_change_from_the_perfect_film_eV": 0.58, "shift_with_the_hole_eV": {"r²SCAN": 0.65, "LAK": 0.67, "HSE06": 0.69}}], "other_atoms_within_4_Å": {"columns": "the atom (and its neighbours), its distance from the defect in Å, its initial-state shift in r²SCAN, and the change in that from the perfect film, in eV", "rows": ["O 150 (In3) 2.09 -0.08 0.30", "Zn 64 (5 O) 2.53 -0.35 -0.11", "Zn 49 (4 O) 2.56 0.16 0.31", "O 116 (In2Ga) 2.63 0.10 0.03", "In 21 (5 O) 2.83 0.07 0.41", "O 110 (InGaZn2, was InZn2) 3.12 0.15 0.63", "O 83 (In3Zn) 3.20 0.19 0.33", "In 27 (6 O) 3.22 -0.03 -0.10", "O 136 (In2GaZn) 3.23 0.05 0.03", "Ga 41 (4 O) 3.30 0.05 -0.08", "O 96 (InZn3) 3.34 0.17 -0.01", "In 26 (4 O, was 5 O) 3.42 0.16 0.05", "O 92 (In3) 3.47 -0.04 0.17", "O 159 (GaZn3) 3.50 -0.13 -0.18", "O 99 (In2Zn2) 3.50 0.11 0.49", "Zn 57 (4 O) 3.54 0.50 -0.12", "O 120 (In2GaZn) 3.69 -0.13 0.51", "In 3 (6 O, was 7 O) 3.72 0.35 0.41", "O 144 (In3Zn) 3.77 0.66 0.19", "O 95 (Zn4, was GaZn3) 3.79 0.09 0.45", "O 121 (In2Zn, was In2Zn2) 3.80 -0.04 -0.38", "O 82 (InGa2Zn) 3.92 1.03 -0.12"]}, "initial-state_shifts_in_r²SCAN_of_the_cell's_90_O_other_than_a_hydroxyl's": {"mean_change_from_the_perfect_film_of_the_14_within_4_Å_eV": 0.17, "greatest_eV": {"here": 1.03, "at_the_same_sites_in_the_perfect_film": 1.16}, "number_over_+0.8_eV": {"here": 1, "at_the_same_sites_in_the_perfect_film": 4}}, "rough_addition_to_the_shifts_beside_the_defect_if_it_were_alone,_with_no_background_or_free_carriers,_as_a_point_charge_in_the_film's_calculated_static_permittivity_eV": 0.2, "mean_seconds_for_one_hole_on_16_vCPUs,_with_the_last_two_starting_from_r²SCAN's_orbitals": {"the start in PBEsol": 168, "r²SCAN": 257, "LAK": 397, "HSE06": 2396}, "run_times": ["r²SCAN ground state, with core levels and field gradients, in VASP, 2 runs (161 to 162 atoms): 544 to 564 s each on 16 vCPUs (AMD EPYC, Intel Xeon).", "single points with a core hole in r²SCAN, then LAK, then HSE06, in VASP, 2 runs (162 atoms): 3,184 to 3,259 s each on 16 vCPUs (AMD EPYC).", "LAK ground state, with core levels and field gradients, in VASP (162 atoms): 554 s on 16 vCPUs (Intel Xeon).", "HSE06 ground state, with core levels and field gradients, in VASP (162 atoms): 2,555 s on 16 vCPUs (Intel Xeon)."]}